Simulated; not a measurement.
{"formula": "Y4NiAl", "space_group": "P2_1/m", "property": "electric field gradients and quadrupole couplings", "method": {"name": "r²SCAN", "program": "our DFT code", "known_error": "In our tests on 74 crystals, 83 quadrupole couplings of various elements lay typically 10% from the measured ones, and within 25% four times in five, though small ones can be far off."}, "notes": ["The gradients are for atoms at rest. Vzz is the tensor's principal value of largest size. A coupling is the size of eQVzz/h, for the isotope's tabulated quadrupole moment Q (Stone, IAEA, INDC(NDS)-0833, 2021). A site's number counts its element's sites in the structure's order.", "The gradient at Ni is less sure than the known error says. In our repeats of gradients over 0.3 × 10²¹ V/m² that passed our other checks, our DFT code's and VASP's sizes differed by over a quarter at 17 of 48 sites of Ni and 12 of 44 of Ir, against 4% of all others."], "caution": "Some of these results are doubtful; see the notes after them.", "values": {"sites": {"Y1": {"Vzz_1e21_V_per_m2": -1.17, "asymmetry": 0.05}, "Y2": {"Vzz_1e21_V_per_m2": -3.86, "asymmetry": 0.32}, "Y3": {"Vzz_1e21_V_per_m2": 7.48, "asymmetry": 0.47}, "Ni": {"Vzz_1e21_V_per_m2": 5.87, "asymmetry": 0.72, "isotope": "61Ni", "quadrupole_coupling_size_MHz": 23.0, "highest_NQR_line_MHz": 12.4}, "Al": {"Vzz_1e21_V_per_m2": 0.98, "asymmetry": 0.74, "Vzz_axis": "along b", "isotope": "27Al", "quadrupole_coupling_size_MHz": 3.48, "highest_NQR_line_MHz": 0.961}}}, "structure": {"cell": {"a": 5.304, "b": 7.038, "c": 8.364, "beta": 100.8}, "sites": [["Y", "2e", 0.1359, 0.25, 0.0543], ["Y", "2e", 0.7804, 0.25, 0.6199], ["Y", "4f", 0.3317, 0.5117, 0.759], ["Ni", "2e", 0.6426, 0.25, 0.9466], ["Al", "2e", 0.2247, 0.25, 0.4229]], "relaxed_in": "r²SCAN", "starting_structure": "a calculated one from the Alexandria database"}, "ground_state": {"method": "r²SCAN", "program": "our DFT code", "energy_above_hull_meV_per_atom": 80, "magnetic_order": "none"}, "notes_on_the_results": {"notes": ["By Löwdin's projections, Al's p orbital along the axis of Vzz holds 0.88 electrons, and the two across it 0.90 each on average. These counts move charge from anions to cations, so they compare only between sites with like neighbours, and to about 0.03 electron. In our tests an imbalance of under 0.2 electron followed the gradient poorly.", "At Y1, Y2, Y3 and Ni, a coarser mesh of k-points may change the gradient by up to a quarter, or by 0.04 × 10²¹ V/m² where it is small.", "The remaining notes are on the crystal's structure and ground state.", "The crystal lies 80 meV per atom above another structure of this formula, one built by analogy with a form of Y₄NiIn, in space group F-43m."]}, "run_times": {"this_property": ["Our DFT code, r²SCAN single point with electric field gradients, 2 runs (12 atoms): 29 s (288 k-points) and 39 s (648 k-points) on 16 vCPUs (Intel Xeon).", "Our DFT code, r²SCAN single point (12 atoms, 288 k-points): 31 s on 16 vCPUs (Intel Xeon).", "Together these used 26 vCPU-minutes."]}}